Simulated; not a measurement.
{"formula": "In3SBr7", "space_group": "P3m1", "property": "refractive index and optical absorption", "method": {"name": "r²SCAN+rVV10 by independent particles, moved to HSE06's gap, without excitons, local fields, phonons or spin–orbit coupling", "program": "dft", "known_error": "In our tests on 54 crystals with direct gaps over 1.2 eV, it missed the refractive index measured below the gap by 3% on average, while Abbe numbers were about a quarter too high, and absorption near the edge was often only half the measured."}, "notes": ["Local fields would lower the index and the absorption most for light polarised perpendicular to its layers. In our tests on four layered semiconductors, that index less the one within the layers was 0.2 to 0.6 too high, so a large birefringence may be half the real one, and a small one many times too small or of the wrong sign.", "The onsets share the error of HSE06's gap. In our tests on 31 oxides and halides of Zn, Cd, Ga, In, Ge, Sn or Sb, HSE06's gap was nearly always narrower than the measured one, by 0.55 eV on average.", "The remaining notes are on the crystal's structure and ground state.", "The gap of a halide in r²SCAN+rVV10 is typically 25 to 35% too narrow, by our tests."], "caution": "Some of these results are doubtful; see the notes after them.", "values": {"refractive_index_at_long_wavelengths": 2.1, "electronic_permittivity": 4.39, "refractive_index_at_589_nm": 2.18, "refractive_index_at_589_nm_by_polarisation": {"across c": 2.19, "along c": 2.15}, "birefringence_at_long_wavelengths": 0.036, "birefringence_at_589_nm": 0.037, "abbe_number": 17, "onset_of_direct_absorption_at_1_per_μm_eV": 3.37, "onset_above_band_gap_eV": 0.08, "onset_of_direct_absorption_at_10_per_μm_eV": 3.99, "direct_absorption_at_589_nm_per_μm": 0, "efficiency_of_an_ideal_solar_cell_0.5_μm_thick_by_direct_absorption_percent": 1.8}, "structure": {"cell": {"a": 7.696, "c": 6.232}, "sites": [["In", "3d", 0.1576, 0.8424, 0], ["S", "1a", 0, 0, 0.2246], ["Br", "1b", "1/3", "2/3", 0.7446], ["Br", "3d", 0.4982, 0.5018, 0.2326], ["Br", "3d", 0.8343, 0.1657, 0.7361]], "relaxed_in": "r²SCAN+rVV10", "starting_structure": "a calculated one, made by putting other elements into a structure from the Materials Project or the Crystallography Open Database and relaxing it with the learned potential PET-OMat"}, "ground_state": {"method": "r²SCAN+rVV10", "program": "dft", "energy_above_hull_meV_per_atom": 12, "magnetic_order": "none"}, "notes_on_the_results": {"notes": ["Every transition is moved up by 0.60 eV, which makes the least direct gap 3.32 eV, as in HSE06. The band gap in HSE06 is 3.29 eV, and without phonons nothing is absorbed between the two.", "The transition across r²SCAN+rVV10's least direct gap, at Γ, is allowed: its Kane energy 2|p|²/m is 1.90 eV, as a mean over polarisations (0.00 across c and 5.7 along c). Another strong transition lies only 0.04 eV higher, and isn't counted.", "Some polarisation reaches 1 per μm at 3.33 eV, and at 3.43 eV all of them do, a spread of 0.11 eV. By axis, it is first reached at 3.43 eV across c and 3.33 eV along c.", "Up to 10 eV, the mean ε₂, smoothed by 0.1 eV, has peaks of 4.3 at 5.9 eV, 7.0 at 7.2 eV and 5.3 at 9.0 eV.", "Spin–orbit coupling, which is left out, narrows the least direct gap by 0.13 eV, and may move the onsets by as much."]}, "run_times": {"this_property": ["HSE06 single point with band energies (11 atoms, 36 k-points, bands at 5 k-points): 46 s on 16 vCPUs (Intel Xeon).", "r²SCAN+rVV10 single point with independent-particle optics (11 atoms, 80 k-points, 104 bands, k·p interpolation between the k-points): 64 s on 4 vCPUs (Intel Xeon).", "r²SCAN+rVV10 single point with independent-particle optics (11 atoms, 80 k-points, 1 k-point for the optics, 25 empty bands): 42 s on 4 vCPUs (Intel Xeon).", "Together these used 19 vCPU-minutes."]}}